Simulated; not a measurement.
{"formula": "Na3Np2HfS6", "space_group": "C2/m", "property": "orbital make-up of the electronic states", "method": {"name": "r²SCAN, with Löwdin's projections of the states", "program": "our DFT code", "known_error": "In our tests on 61 crystals, our DFT code and VASP agreed within 0.05 eV on a centre and 1 point on a share nine times in ten, but another choice of orbitals often changes a share by 10 to 60% of itself, and typically moves a centre by 0.1 eV, or by 0.3 for an early metal's d and 0.7 for a metal's p."}, "notes": ["Our DFT code projects the states on free atoms' orbitals, made orthogonal by Löwdin's method, and our own script averages over energy, so counts and shares are approximate.", "A shell's centre is the mean energy of the middle 80% of its filled states, over all its element's atoms, and its marks are the means around their 10% and 90% points. Its count includes its share of the bonds, so a formally empty shell has one too.", "Energies are from the Fermi level, and states are counted down to −12 eV, or −17 for Np 6d, Hf 5d and S 3p. A shell may have gaps between its marks, so its centre is a mean and needn't be a level. Weight in a distant band can pull a mark far out, and the centre too.", "In reality the 5f states of Np are much changed by spin–orbit coupling and by correlation, which are left out, so their figures are only a rough guide.", "Densities of states are of both spins, and are converged to about 5%, except beside narrow peaks and in dips. Those at the Fermi level are averaged over about 0.1 eV, so beside a steep edge they take in its tail.", "The rest of the states lies in shells that aren't named, such as most elements' outer s, or in no orbital, as between the atoms. Most metals' empty p shells aren't projected on, so their neighbours' counts and shares take in part of that weight.", "The d shell of Np is wide enough to take in part of the neighbours' states, so its weight in the filled states and at the Fermi level can be too high.", "These states are calculated without spin–orbit coupling, which would split Hf 5d.", "The remaining notes are on the crystal's structure and ground state.", "A partly filled 5f shell has several states in r²SCAN, and a calculation can end in one that is up to 0.1 eV per atom above the lowest, with another gap and another ranking of the magnetic orders. In our tests, r²SCAN's volumes for metals with moments on uranium, plutonium or americium ran from 6% too small to 15% too large.", "The ground state's moments on neptunium are the spins alone, without the orbital moments that spin–orbit coupling brings. The real moments on neptunium, and their order, may be quite different, and in many such metals they vanish.", "r²SCAN can give a metal moments that are too large, or that the real one lacks, and can choose the wrong order."], "caution": "The crystal's structure or ground state is in some doubt; see the notes after the results.", "values": {"filled_shells": {"Np 6d": {"electrons_per_atom": 2.1, "centre_eV": null, "lower_mark_eV": null, "upper_mark_eV": -1.3}, "Np 5f": {"electrons_per_atom": 4.1, "centre_eV": -1.58, "lower_mark_eV": -3.2, "upper_mark_eV": -1.2}, "Hf 5d": {"electrons_per_atom": 2.7, "centre_eV": null, "lower_mark_eV": null, "upper_mark_eV": -0.7}, "S 3p": {"electrons_per_atom": 4.7, "centre_eV": -4.47, "lower_mark_eV": -5.8, "upper_mark_eV": -3.4}}, "states_at_the_fermi_level_per_eV_per_atom": 0.31, "mean_states_per_eV_per_atom_in_ranges_from_the_fermi_level": {"−1.5 to 0 eV": 0.29, "−0.3 to 0 eV": 0.25, "0 to 0.3 eV": 0.38, "0 to 1.5 eV": 0.97}, "shares_at_the_fermi_level_percent": {"Np 6d": 37, "Hf 5d": 31, "S 3p": 12, "Np 5f": 10, "the rest": 10}, "states_at_the_fermi_level_per_eV_per_atom_of_its_element": {"Np 6d": 0.69, "Np 5f": 0.19, "Hf 5d": 1.16, "S 3p": 0.072}}, "structure": {"cell": {"a": 6.802, "b": 11.825, "c": 7.029, "beta": 109.03}, "sites": [["Na", "2a", 0, 0, 0], ["Na", "4g", 0, 0.332, 0], ["Np", "4h", 0, 0.167, 0.5], ["Hf", "2d", 0, 0.5, 0.5], ["S", "4i", 0.2654, 0, 0.7273], ["S", "8j", 0.232, 0.345, 0.7302]], "relaxed_in": "r²SCAN", "starting_structure": "a calculated one from the Alexandria database"}, "ground_state": {"method": "r²SCAN", "program": "our DFT code", "energy_above_hull_meV_per_atom": 37, "magnetic_order": "antiferromagnetic"}, "notes_on_the_results": {"notes": ["Part of Np 6d lies far down, among the s bands, which pull its lower mark down to −14.2 eV, and can pull its centre too, which comes out at −5.70 eV, so neither is given as a value.", "Part of Hf 5d lies far down, among the s bands, which pull its lower mark down to −11.6 eV, and can pull its centre too, which comes out at −4.93 eV, so neither is given as a value.", "Within 1.5 eV of the Fermi level the density of states, per eV and atom and averaged over about 0.1 eV, is highest (1.93) at +1.40 eV. Unaveraged, it is under 0.002, as in a gap or a very light band, from about −1.13 to −0.43 eV.", "The remaining notes are on the crystal's structure and ground state.", "The ground state's Fermi level lies about 0.4 eV above a gap of about 0.7 eV, with 2 electrons between them for every 24 atoms. DFT can miss strong correlation in the 5f bands of neptunium, so the real states at the Fermi level may be quite different.", "Spin–orbit coupling takes the ground state's density of states at the Fermi level from 0.31 to 0.42 per eV per atom."]}, "run_times": {"this_property": ["Our DFT code, r²SCAN single point with density of states (24 atoms, 96 k-points, 640-point k-mesh for the density of states, spin-polarised): 13 min on 16 vCPUs (Intel Xeon)."]}}